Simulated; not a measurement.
{"formula": "GaMoO4F", "space_group": "P4/nmm", "property": "Seebeck coefficient against doping and temperature", "of": {"carriers": "electrons"}, "method": {"name": "Boltzmann equation at a constant relaxation time, on HSE06's bands with spin–orbit coupling, as our own script fitted them to its levels and r²SCAN's", "program": "The DFT code and BoltzTraP2 26.3.1", "known_error": "In our only tests with gaps over 1 eV in r²SCAN, on three oxides and TiCoSb, whose gaps reach 2.2 eV, it fell short of all 14 measured coefficients, typically by a third."}, "notes": ["BoltzTraP2 interpolated the bands from 88 k-points that symmetry leaves distinct, and misses further points near the edges by about 2 meV.", "Each mass is that of one parabolic band with as many electrons and the same conductivity or Seebeck coefficient.", "The values without an axis are for grains of all orientations side by side.", "While one sign of carrier conducts, the coefficient depends on how the relaxation time changes with energy, and not on its length. The second set of values has scattering in proportion to the density of states, which in doped crystals missed measurements by more, nearly always falling short, and sometimes had the wrong sign.", "The highest power factor is sought among the dopings of 10¹⁷ to 10²¹ per cm³ that give the coefficient the carriers' own sign, and leave the Fermi level within 0.5 eV of the gap.", "Doping only moves the Fermi level in the static crystal's bands, which is crude at 10²¹ per cm³. Phonon drag and polarons are left out, and whether the crystal can be so doped or so heated isn't calculated.", "The remaining notes are on the crystal's structure and ground state.", "In a wide-gap oxide of Ti, V, Nb, Ta, Mo or W, the gap in r²SCAN is typically 0 to 15% below the measured edge of absorption, by our tests."], "structure": {"origin_choice": 2, "cell": {"a": 6.774, "c": 3.977}, "sites": [["Ga", "2c", 0.25, 0.25, 0.2578], ["Mo", "2a", 0.75, 0.25, 0], ["O", "8i", 0.25, 0.5345, 0.2478], ["F", "2c", 0.25, 0.25, 0.7467]], "relaxed_in": "r²SCAN", "starting_structure": "a calculated one from the Open Quantum Materials Database"}, "values": {"net_doping_per_cm3": [1e+18, 1e+19, 1e+20, 1e+21], "seebeck_coefficient_microvolt_per_K": {"300 K": [-629, -431, -238, -76], "600 K": [-710, -512, -315, -130], "900 K": [-752, -554, -356, -164]}, "seebeck_coefficient_with_scattering_by_density_of_states_microvolt_per_K": {"300 K": [-578, -381, -194, -56], "600 K": [-672, -474, -279, -107], "900 K": [-721, -523, -326, -142]}, "seebeck_coefficient_by_axis_microvolt_per_K": {"a": {"300 K": [-632, -435, -241, -78], "600 K": [-713, -515, -318, -133], "900 K": [-755, -557, -359, -166]}, "c": {"300 K": [-590, -392, -197, -13], "600 K": [-646, -448, -249, -49], "900 K": [-680, -482, -284, -87]}}, "conductivity_over_relaxation_time_1e18_per_ohm_m_s": {"300 K": [0.017, 0.17, 1.7, 15], "600 K": [0.016, 0.16, 1.6, 14], "900 K": [0.014, 0.14, 1.4, 13]}, "conductivity_over_relaxation_time_by_axis_1e18_per_ohm_m_s": {"a": {"300 K": [0.024, 0.24, 2.4, 22], "600 K": [0.022, 0.22, 2.2, 21], "900 K": [0.021, 0.21, 2.1, 20]}, "c": {"300 K": [0.004, 0.04, 0.37, 1.7], "600 K": [0.0024, 0.024, 0.23, 1.3], "900 K": [0.0016, 0.016, 0.15, 0.99]}}, "fermi_level_above_the_conduction_band_bottom_eV": {"300 K": [-0.12, -0.06, 0.0, 0.11], "600 K": [-0.31, -0.19, -0.06, 0.1], "900 K": [-0.5, -0.33, -0.14, 0.07]}, "conductivity_mass_in_electron_masses": {"300 K": [1.6, 1.6, 1.6, 1.9], "600 K": [1.8, 1.8, 1.8, 2.0], "900 K": [2.0, 2.0, 2.0, 2.1]}, "seebeck_mass_in_electron_masses": {"300 K": [2.9, 2.9, 2.9, 2.6], "600 K": [2.7, 2.7, 2.7, 2.5], "900 K": [2.5, 2.5, 2.5, 2.3]}, "highest_power_factor_over_relaxation_time_1e10_W_per_m_K2_s": {"300 K": 12, "600 K": 25, "900 K": 36}, "doping_at_that_power_factor_per_cm3": {"300 K": 3e+20, "600 K": 7e+20, "900 K": 9e+20}, "seebeck_coefficient_at_that_power_factor_microvolt_per_K": {"300 K": -152, "600 K": -161, "900 K": -170}, "gap_of_these_bands_eV": 4.47}, "ground_state": {"method": "r²SCAN", "program": "dft", "energy_above_hull_meV_per_atom": 19, "magnetic_order": "none"}, "notes_on_the_results": {"notes": ["The bands are r²SCAN's, corrected by a fit to HSE06's own levels at 39 k-points. Near the edges the fit misses a point that is left out of it by about 1 meV, on average.", "The bands have a gap of 4.47 eV, against a gap of 3.42 eV in r²SCAN with spin–orbit coupling.", "Within 0.3 eV of their bottom, the conduction bands have minima at a point near k = (0, 0, 0.28) (2 valleys). Here k is in the reciprocal axes of the conventional cell. Valleys with a barrier of under 15 meV between them count as one."]}, "run_times": {"this_property": ["r²SCAN+SOC single point with band energies, 3 runs (14 atoms, 48 k-points): from 8 s (bands at 9 k-points) to 36 s (bands at 87 k-points) on 16 vCPUs (Intel Xeon), summing to 56 s.", "r²SCAN+SOC single point with band energies (14 atoms, 48 k-points, bands at 4 k-points): 15 s on 4 vCPUs (Intel Xeon).", "Gaussian-process model of a hybrid's correction to the bands, 3 runs: 1 s each on 4 vCPUs (Intel Xeon), summing to 3 s.", "HSE06+SOC single point with band energies, 3 runs (14 atoms, 45 k-points, light settings): from 43 s to 82 s (both of those: bands at 9 k-points) on 16 vCPUs, summing to 3.0 min.", "BoltzTraP2, band interpolation and Boltzmann transport (14 atoms, 14 bands, 88 irreducible k-points): 4 s on 4 vCPUs (Intel Xeon).", "BoltzTraP2, band interpolation and search for valleys (14 atoms, 14 bands, 88 irreducible k-points): 2 s on 4 vCPUs (Intel Xeon).", "Together these used 64 vCPU-minutes."]}}